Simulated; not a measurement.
{"material": "amorphous Hf₆₅Ta₃₅ oxide", "family": "optical oxide films and glasses", "design": {"base": "Hf", "second": "Ta", "second_percent": 35, "third": null, "third_percent": 0, "fourth": null, "fourth_percent": 0}, "nominal_atomic_percent": {"Hf": 20.47, "O": 68.5, "Ta": 11.02}, "method": "One cell of this glass, which learned potentials quenched from the melt and DFT then relaxed. One cell's values scatter about the glass's. Springs kept the hot anions from pairing. So fast a quench leaves more disorder than a real glass has, and the composition may really crystallise or unmix. VASP then calculated the cells in r²SCAN+rVV10 at one k-point, without spin. A cell counts as relaxed if no force is over 0.15 eV/Å. A learned potential proposes how the ions follow a strain or a field, and directions in which it slides are pinned. That can leave one cell's modulus a fifth too high. The moduli are Voigt's averages, an upper bound. Neighbours are counted within 1.32 times the cation's usual distance to its three nearest anions, and their means are over the cations. The mean bond length averages each kind of bond's median. The formation energy is from the elements' crystals and molecules, whose runs had their own cutoff and k-meshes, with no correction. The electrons' responses are plain r²SCAN's. The spectrum is of independent electrons on a finer mesh, with the empty bands raised by HSE06's shift. Tauc's line is fitted where α is 30,000 to 200,000 per cm, and no gap is given where it ends well below the cells' lowest transitions. The index is at 633 nm, from ε∞ in a finite field, with that spectrum's dispersion.", "check_against_measurements": {"summary": "Against measurements on dense films and bulk glasses of oxides and oxynitrides, this method's mean error, and its root-mean-square error in a change, were: density 1% low and 5% (45 cases); Young's modulus 18% low and 21% (29 cases); index 1% high and 3% (34 cases); dielectric constant κ 3% low and 37% (76 cases); Tauc gap 13% low and 23% (31 cases, and 1 with no value). Over amorphous materials of all sorts, they were 1% high and 2% for 50 bond lengths, and 1% high and 13% for 53 coordination numbers. No formation energy or thermal conductivity was compared.", "properties": {"density": {"bar": "met", "least_change_taken_as_resolved": "12%"}, "Young's modulus": {"bar": "missed, with an error in a change of 21% (23% among films), against a bar of 11% and 64% for predicting no change", "least_change_taken_as_resolved": "26%"}, "refractive index": {"bar": "missed, with an error in a change of 4.1% among films, against a bar of 3.5% and 19% for predicting no change", "least_change_taken_as_resolved": "7%"}, "dielectric constant κ": {"bar": "missed, with an error in a change of 37% (45% among films), against a bar of 15% and 90% for predicting no change", "least_change_taken_as_resolved": "57%"}, "Tauc gap": {"bar": "missed, with an error in a change of 23%, against a bar of 9% and 39% for predicting no change", "least_change_taken_as_resolved": "26%"}, "mean bond length": {"bar": "missed, with an error in a change of 2.7% among films, against a bar of 2% and 22% for predicting no change", "least_change_taken_as_resolved": "4%"}, "mean coordination number": {"bar": "missed, with an error in a change of 13% (15% among films), against a bar of 10% and 69% for predicting no change", "least_change_taken_as_resolved": "17%"}}}, "atoms_in_the_cell": {"Hf": 20, "O": 70, "Ta": 12}, "density_g_per_cm3": 9.088, "youngs_modulus_gpa": 132.411, "mean_coordination": 6.5, "mean_bond_length_angstrom": 2.076, "formation_energy_ev_per_atom": -3.455, "static_dielectric_constant": 19.798, "refractive_index": 2.143, "tauc_gap_ev": 4.636, "bulk_modulus_gpa": 106.163, "shear_modulus_gpa": 51.238, "electronic_dielectric_constant": 4.434, "hse06_gap_between_levels_at_gamma_ev": 4.835, "failures": [], "structure_from_the_learned_potential": {"cubic_cell_side_angstrom": 10.792, "positions_angstrom": {"Hf": [[4.396, 9.429, 0.853], [8.98, 8.437, 2.019], [8.661, 8.966, 5.757], [4.886, 10.04, 6.44], [0.587, 6.279, 3.296], [8.342, 5.865, 4.47], [0.579, 7.389, 6.413], [10.327, 5.596, 0.332], [7.106, 0.354, 9.484], [7.935, 0.547, 3.613], [4.196, 5.68, 1.754], [5.996, 2.293, 6.785], [3.312, 6.847, 4.822], [0.607, 9.696, 3.994], [0.533, 3.953, 5.769], [9.878, 0.508, 0.63], [6.07, 6.248, 6.999], [7.61, 3.629, 0.251], [3.65, 8.046, 8.556], [9.039, 5.602, 8.087]], "O": [[1.622, 8.033, 4.602], [1.008, 7.059, 0.393], [9.191, 9.577, 3.823], [2.009, 1.638, 9.201], [0.955, 10.616, 10.536], [4.427, 5.899, 6.079], [0.472, 8.984, 8.512], [5.211, 3.946, 2.065], [4.331, 1.147, 5.872], [5.208, 8.838, 9.819], [0.014, 5.435, 7.162], [5.773, 0.459, 7.85], [8.802, 4.456, 9.722], [8.459, 9.917, 7.507], [8.313, 10.451, 1.722], [9.367, 7.619, 7.308], [2.67, 6.07, 2.961], [4.88, 7.293, 0.832], [5.278, 8.28, 7.322], [5.088, 3.581, 5.444], [3.749, 0.312, 1.789], [0.246, 2.221, 0.924], [3.192, 9.992, 7.703], [9.961, 2.832, 6.749], [2.75, 8.784, 1.891], [6.943, 1.964, 5.009], [0.375, 10.488, 2.087], [7.095, 7.393, 5.595], [9.071, 4.013, 1.498], [5.955, 4.1, 7.897], [1.5, 5.694, 5.172], [3.444, 4.917, 0.027], [7.59, 9.161, 9.731], [9.334, 1.801, 3.044], [6.399, 1.674, 2.542], [9.932, 7.072, 4.825], [7.635, 7.5, 3.308], [7.285, 6.683, 8.634], [7.642, 7.499, 0.779], [6.698, 9.889, 5.002], [4.304, 8.729, 4.903], [5.782, 9.333, 2.384], [10.065, 4.572, 4.148], [9.612, 6.4, 2.113], [3.364, 3.658, 8.69], [5.606, 2.884, 10.455], [2.187, 2.924, 6.209], [8.072, 1.714, 10.782], [1.141, 2.777, 3.922], [2.714, 9.051, 10.108], [4.011, 2.31, 3.391], [7.749, 1.847, 7.961], [0.468, 0.568, 7.439], [6.29, 5.311, 10.7], [9.682, 6.901, 9.62], [0.277, 8.201, 2.556], [3.063, 2.57, 0.833], [8.983, 0.515, 5.524], [0.754, 4.736, 1.893], [2.445, 7.383, 7.123], [9.923, 9.034, 0.226], [5.028, 6.66, 3.532], [7.915, 5.212, 6.402], [0.699, 4.376, 9.976], [4.766, 6.328, 8.873], [9.394, 0.182, 9.361], [10.692, 9.287, 5.877], [7.188, 4.5, 3.64], [5.554, 0.396, 0.113], [2.0, 0.231, 4.605]], "Ta": [[5.966, 8.302, 3.877], [4.735, 1.78, 1.339], [5.885, 3.2, 3.821], [4.897, 4.443, 9.484], [9.398, 8.799, 9.014], [9.416, 1.1, 7.238], [1.623, 10.631, 8.72], [2.165, 3.274, 10.136], [1.228, 8.893, 0.821], [2.813, 1.86, 4.797], [10.6, 3.136, 2.503], [6.423, 7.361, 10.254]]}}, "structure_relaxed_by_dft": {"cubic_cell_side_angstrom": 10.783, "positions_angstrom": {"Hf": [[4.383, 9.424, 0.87], [8.955, 8.415, 2.007], [8.653, 8.952, 5.744], [4.88, 10.038, 6.447], [0.612, 6.293, 3.274], [8.348, 5.859, 4.452], [0.572, 7.392, 6.411], [10.268, 5.592, 0.312], [7.114, 0.354, 9.488], [7.952, 0.535, 3.599], [4.248, 5.661, 1.754], [6.023, 2.289, 6.784], [3.299, 6.854, 4.816], [0.602, 9.696, 3.991], [0.55, 3.974, 5.76], [9.852, 0.546, 0.678], [6.033, 6.22, 6.98], [7.54, 3.654, 0.306], [3.634, 8.039, 8.541], [9.008, 5.593, 8.068]], "O": [[1.604, 8.025, 4.565], [0.964, 7.063, 0.371], [9.182, 9.561, 3.808], [2.12, 1.595, 9.312], [0.887, 10.6, 10.533], [4.378, 5.876, 6.077], [0.481, 8.977, 8.486], [5.3, 3.908, 2.02], [4.358, 1.165, 5.867], [5.175, 8.823, 9.807], [0.006, 5.453, 7.142], [5.803, 0.441, 7.841], [8.715, 4.5, 9.746], [8.502, 9.941, 7.481], [8.274, 10.413, 1.699], [9.323, 7.613, 7.295], [2.693, 6.049, 2.943], [4.853, 7.301, 0.834], [5.263, 8.256, 7.31], [5.191, 3.622, 5.459], [3.808, 0.299, 1.884], [0.337, 2.269, 0.854], [3.212, 9.982, 7.698], [9.965, 2.856, 6.739], [2.727, 8.793, 1.893], [6.976, 1.94, 4.997], [0.36, 10.497, 2.089], [7.074, 7.375, 5.575], [9.092, 4.004, 1.476], [5.912, 4.084, 7.902], [1.497, 5.703, 5.152], [3.38, 4.887, 0.088], [7.552, 9.115, 9.673], [9.372, 1.729, 2.879], [6.414, 1.639, 2.551], [9.932, 7.063, 4.814], [7.642, 7.484, 3.307], [7.235, 6.623, 8.618], [7.644, 7.443, 0.762], [6.722, 9.881, 4.994], [4.307, 8.726, 4.905], [5.797, 9.282, 2.368], [10.086, 4.549, 4.114], [9.615, 6.384, 2.124], [3.259, 3.65, 8.757], [5.582, 2.87, 10.424], [2.201, 2.943, 6.204], [8.042, 1.75, 0.01], [1.166, 2.773, 3.899], [2.694, 9.087, 10.096], [4.052, 2.374, 3.435], [7.758, 1.852, 7.952], [0.469, 0.611, 7.529], [6.196, 5.313, 10.717], [9.653, 6.899, 9.589], [0.257, 8.209, 2.539], [3.078, 2.557, 0.933], [9.042, 0.546, 5.477], [0.776, 4.739, 1.85], [2.456, 7.412, 7.059], [9.89, 9.025, 0.229], [5.038, 6.635, 3.535], [7.892, 5.198, 6.379], [0.649, 4.391, 9.937], [4.707, 6.308, 8.86], [9.331, 0.177, 9.402], [10.677, 9.288, 5.87], [7.248, 4.481, 3.578], [5.532, 0.382, 0.098], [1.998, 0.23, 4.622]], "Ta": [[5.968, 8.282, 3.892], [4.766, 1.767, 1.342], [5.93, 3.188, 3.822], [4.818, 4.418, 9.466], [9.406, 8.803, 9.005], [9.421, 1.11, 7.222], [1.666, 10.635, 8.766], [2.086, 3.265, 10.269], [1.198, 8.89, 0.816], [2.815, 1.869, 4.794], [10.623, 3.154, 2.48], [6.404, 7.354, 10.23]]}}, "run_times": ["melt and quench on the learned potential PET-MAD-S 1.6 (with VASP's single points, to correct its pressure), 4 runs (98 to 102 atoms): 7,473 to 9,599 s each on 4 vCPUs (AMD EPYC).", "r²SCAN+rVV10 relaxation in VASP, 6 runs (98 to 102 atoms): 290 to 548 s each on 16 vCPUs (AMD EPYC, Intel Xeon).", "r²SCAN response to a field in VASP, 4 runs (98 to 102 atoms): 936 to 1,709 s each on 16 vCPUs (AMD EPYC, Intel Xeon).", "r²SCAN+rVV10 force constants in VASP, 4 runs (98 to 102 atoms): 491 to 828 s each on 16 vCPUs (AMD EPYC, Intel Xeon).", "r²SCAN+rVV10 elastic constants in VASP, 6 runs (98 to 102 atoms): 798 to 1,495 s each on 16 vCPUs (AMD EPYC).", "HSE06 levels in VASP, 4 runs (98 to 102 atoms): 180 to 216 s each on 16 vCPUs (AMD EPYC, Intel Xeon).", "r²SCAN optical spectrum in VASP, 4 runs (98 to 102 atoms): 458 to 877 s each on 16 vCPUs (AMD EPYC, Intel Xeon).", "melt and quench on the learned potential PET-MAD-S 1.6, 2 runs (102 atoms): 5,418 to 5,987 s each on 4 vCPUs (Intel Xeon)."]}